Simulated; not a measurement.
{"material": "amorphous Zr₅₈Hf₄₂ oxynitride with 30% N", "nominal_atomic_percent": {"Hf": 15.33, "N": 19.05, "O": 44.44, "Zr": 21.17}, "how_its_cells_were_made": "The learned potential PET-MAD-S 1.6 cooled 6 melts of about 101 atoms (starting temperature 4300 to 4500 K) at 94 to 300 K/ps, with its pressure corrected to DFT's, to 45% of their starting temperature, and then to 300 K in a few ps. VASP, in r²SCAN+rVV10 without spin, then relaxed each glass's atoms and volume at 0 K. Springs kept the hot anions from pairing. So fast a quench leaves more disorder than a real glass has, and the composition may really crystallise or unmix.", "cell": "Number 1 of 6. One cell's values scatter about the glass's.", "atoms_in_the_cell": {"Hf": 16, "N": 20, "O": 46, "Zr": 22}, "structure": {"method": "A learned potential's quench, last relaxed in r²SCAN+rVV10 by our DFT code.", "cubic_cell_side_angstrom": 10.957, "positions_angstrom": {"Hf": [[2.65, 9.07, 8.22], [10.67, 0.95, 2.13], [8.17, 3.78, 8.23], [3.26, 5.58, 10.26], [8.06, 8.91, 6.49], [0.26, 0.27, 5.66], [5.17, 7.12, 7.93], [6.39, 4.77, 0.06], [3.17, 1.09, 7.3], [5.09, 2.08, 9.95], [0.11, 1.62, 8.42], [8.41, 10.11, 0.79], [8.53, 7.19, 10.02], [0.55, 7.65, 0.36], [10.45, 9.53, 9.02], [3.67, 3.23, 1.4]], "N": [[7.94, 3.92, 1.28], [9.63, 10.08, 2.54], [2.1, 4.4, 0.76], [8.38, 1.14, 1.83], [0.61, 10.7, 7.59], [9.81, 7.6, 8.36], [1.38, 8.96, 9.9], [5.29, 4.54, 1.96], [2.95, 6.68, 3.79], [4.21, 7.94, 6.41], [1.18, 4.79, 6.01], [6.98, 2.93, 9.83], [6.97, 9.27, 4.58], [4.43, 3.93, 10.45], [6.62, 9.51, 1.57], [9.74, 8.7, 10.92], [8.07, 4.52, 3.96], [7.84, 2.02, 4.78], [9.31, 4.76, 6.61], [1.9, 2.46, 8.38]], "O": [[3.13, 10.92, 8.99], [8.75, 10.17, 7.9], [5.19, 1.46, 8.01], [3.48, 1.44, 0.21], [6.13, 0.77, 3.27], [9.85, 3.13, 9.33], [10.59, 1.58, 3.97], [2.0, 1.38, 5.49], [9.14, 7.37, 5.59], [2.65, 7.12, 0.52], [3.75, 9.3, 3.91], [10.59, 2.63, 0.9], [5.25, 6.45, 10.28], [7.1, 8.56, 9.8], [0.51, 7.02, 4.78], [4.74, 0.88, 5.56], [6.18, 6.5, 4.33], [10.32, 1.97, 6.55], [6.63, 4.31, 6.85], [4.32, 8.47, 9.18], [8.54, 0.39, 10.12], [3.83, 9.66, 0.89], [9.44, 10.08, 5.25], [10.35, 5.89, 0.35], [4.99, 7.4, 2.0], [5.72, 2.16, 1.12], [5.83, 0.09, 10.37], [1.45, 5.22, 9.19], [7.5, 6.57, 0.92], [5.38, 3.41, 4.43], [0.24, 0.5, 10.17], [8.85, 7.3, 2.99], [3.07, 10.12, 6.49], [1.47, 7.74, 7.12], [1.4, 0.05, 1.73], [1.0, 9.59, 4.65], [2.94, 3.95, 3.48], [3.83, 3.09, 6.51], [6.99, 7.19, 7.06], [7.67, 1.86, 7.51], [10.61, 4.47, 3.31], [7.77, 5.4, 9.4], [3.67, 1.5, 2.69], [6.31, 9.92, 7.17], [0.87, 8.1, 2.25], [3.83, 5.64, 8.17]], "Zr": [[6.86, 7.91, 2.92], [4.67, 5.41, 3.6], [8.98, 5.34, 2.28], [5.04, 9.73, 5.47], [5.14, 0.29, 1.58], [6.86, 2.92, 2.89], [0.44, 4.19, 10.73], [9.59, 3.24, 4.98], [8.03, 0.14, 3.8], [2.09, 10.86, 10.82], [5.42, 8.4, 0.05], [7.07, 0.19, 8.64], [7.68, 5.71, 5.66], [6.14, 2.4, 6.2], [10.29, 8.59, 3.85], [10.68, 6.49, 6.76], [2.38, 8.14, 5.3], [3.49, 2.23, 4.48], [3.08, 8.15, 2.29], [1.36, 5.25, 4.07], [2.44, 4.25, 7.48], [8.59, 2.32, 0.15]]}}, "density": {"method": "The volume that VASP's r²SCAN+rVV10 gave after the learned potential's quench.", "known_error": "It was 4% from the measured density (root mean square) in 45 oxide glasses and dense films.", "g_per_cm3": 7.42}, "thermal_conductivity": {"method": "Calculated by the harmonic theory of Allen and Feldman, in r²SCAN+rVV10 without spin, by our plane-wave PAW DFT code. That relaxed the cell's atoms again at its volume, to 0.003 eV/Å, and found its force constants by perturbation theory, at 500 eV and Γ. They were interpolated to 4×4×4 wavevectors, with the long-ranged forces of the Born charges. A mode's diffusivity sums its couplings to the others by the heat flux, and we gave that sum's delta function a Gaussian's standard deviation of 1.1 meV, which is four spacings of the lower half of the modes. The modes have Bose–Einstein statistics, and the structure is frozen at every temperature. Anharmonicity, the long free paths of sound waves, any electrons' heat and a film's interfaces are left out.", "known_error": "It usually reads low, and it failed its check on films. For about 55 bulk oxide glasses at room temperature, it gave a median 0.8 of the measured value, and 0.65 to 1.1 for eight in ten. About a quarter of those were measured as diffusivities, which we multiplied by our own heat capacities. For 19 oxide and nitride films the median was 0.8 too, but that range was 0.5 to 1.6, and it predicted the changes between one laboratory's films no better than assuming none. In–Zn and In–Ga–Zn oxides read 0.45 to 0.75, and no oxide of Hf or Zr could be checked. Other temperatures are nearly unchecked, and the cold values can be much lower still, as Si₃N₄'s was at 100 K.", "at_300_k_w_per_m_k": 0.887, "along_x_y_and_z_at_300_k_w_per_m_k": [0.913, 0.876, 0.871], "by_temperature_w_per_m_k": {"100 K": 0.423, "150 K": 0.598, "200 K": 0.728, "250 K": 0.821, "300 K": 0.887, "400 K": 0.969, "500 K": 1.01, "600 K": 1.04}}, "dielectric_response": {"method": "Perturbation theory in r²SCAN+rVV10 by our DFT code, on a shifted 2×2×2 mesh, with the ions' part from the harmonic modes at Γ. One soft mode can dominate that part in a cell.", "known_error": "These weren't themselves checked against measurements. In 356 oxide cells both constants were a median 2% above those of a method in VASP, whose static constant erred by about 25% against measured oxides. That one was 1.6 to 1.8 times too high for five of nine films with much La or Zr, and only 0.4 to 0.6 of the four highest measured constants, those of Nb₂O₅, SrTa₂O₆, LaLuO₃ and a bismuth borate.", "electronic_dielectric_constant": 5.67, "static_dielectric_constant": 31.3, "mean_born_charges_e": {"Hf": 4.88, "N": -3.32, "O": -2.73, "Zr": 5.17}}, "notes_on_the_results": {"remarks": ["1 of the 6 melts showed Bragg peaks at first, and ended amorphous only when cooled again, faster."]}, "run_times": ["r²SCAN+rVV10 relaxation, perturbation theory with a field and Allen–Feldman sums in our DFT code (104 atoms): 842 s on 16 vCPUs (AMD EPYC)."]}